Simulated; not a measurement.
{"formula": "Sr6Ca2La", "space_group": "P-1", "property": "electric field gradients and quadrupole couplings", "method": {"name": "r²SCAN", "program": "dft", "known_error": "In our tests on 74 crystals, none a known magnet or with a U, 83 quadrupole couplings lay typically 10% from the measured ones, but small ones can be far off, and in four salts with nearly degenerate d orbitals Fe's Mössbauer splittings were mostly 1.6 to 3 times too large."}, "notes": ["The gradients are for atoms at rest. Vzz is the tensor's principal value of largest size. A coupling is the size of eQVzz/h, for the isotope's tabulated quadrupole moment Q (Stone, IAEA, INDC(NDS)-0833, 2021). A site's number counts its element's sites in the structure's order.", "The gradients are those of the magnetic state, whose order, uneven filling of the orbitals or slight distortion can give a site a gradient or an asymmetry that the structure's symmetry forbids. Where it makes a site's atoms differ, the largest is given. An NQR line leaves out the hyperfine field of that order, which would split it.", "The remaining notes are on the crystal's structure and ground state.", "r²SCAN can give a metal moments that are too large, or that the real one lacks, and can choose the wrong order."], "caution": "Some of these results are doubtful; see the notes after them.", "values": {"sites": {"Sr1": {"Vzz_1e21_V_per_m2": -0.88, "asymmetry": 0.81, "isotope": "87Sr", "quadrupole_coupling_size_MHz": 6.49, "highest_NQR_line_MHz": 1.02}, "Sr2": {"Vzz_1e21_V_per_m2": -0.77, "asymmetry": 0.54, "isotope": "87Sr", "quadrupole_coupling_size_MHz": 5.7, "highest_NQR_line_MHz": 0.928}, "Sr3": {"Vzz_1e21_V_per_m2": -1.38, "asymmetry": 0.5, "isotope": "87Sr", "quadrupole_coupling_size_MHz": 10.2, "highest_NQR_line_MHz": 1.67}, "Sr4": {"Vzz_1e21_V_per_m2": 0.78, "asymmetry": 0.93, "isotope": "87Sr", "quadrupole_coupling_size_MHz": 5.78, "highest_NQR_line_MHz": 0.891}, "Sr5": {"Vzz_1e21_V_per_m2": -0.9, "asymmetry": 0.49, "isotope": "87Sr", "quadrupole_coupling_size_MHz": 6.64, "highest_NQR_line_MHz": 1.08}, "Sr6": {"Vzz_1e21_V_per_m2": 0.99, "asymmetry": 0.91, "isotope": "87Sr", "quadrupole_coupling_size_MHz": 7.29, "highest_NQR_line_MHz": 1.13}, "Ca1": {"Vzz_1e21_V_per_m2": 0.52, "asymmetry": 0.1, "isotope": "43Ca", "quadrupole_coupling_size_MHz": 0.508, "highest_NQR_line_MHz": 0.109}, "Ca2": {"Vzz_1e21_V_per_m2": 0.56, "asymmetry": 0.88, "isotope": "43Ca", "quadrupole_coupling_size_MHz": 0.553, "highest_NQR_line_MHz": 0.109}, "La": {"Vzz_1e21_V_per_m2": 1.29, "asymmetry": 0.79, "isotope": "139La", "quadrupole_coupling_size_MHz": 6.43, "highest_NQR_line_MHz": 1.29}}}, "structure": {"cell": {"a": 7.982, "b": 10.696, "c": 12.49, "alpha": 112.48, "beta": 105.44, "gamma": 97.52}, "sites": [["Sr", "2i", 0.0492, 0.3089, 0.2788], ["Sr", "2i", 0.0646, 0.3062, 0.94], ["Sr", "2i", 0.2704, 0.0273, 0.3935], ["Sr", "2i", 0.2849, 0.0258, 0.0545], ["Sr", "2i", 0.3807, 0.6432, 0.6117], ["Sr", "2i", 0.4011, 0.6414, 0.276], ["Ca", "2i", 0.057, 0.2996, 0.6102], ["Ca", "2i", 0.3909, 0.6394, 0.9471], ["La", "2i", 0.2767, 0.03, 0.7196]], "relaxed_in": "r²SCAN", "starting_structure": "a calculated one from the Alexandria database"}, "ground_state": {"method": "r²SCAN", "program": "dft", "energy_above_hull_meV_per_atom": 37, "magnetic_order": "ferromagnetic", "kind_of_order_is_decided_in_this_method": false}, "notes_on_the_results": {"notes": ["At La, a coarser mesh of k-points changes the gradient by 11%.", "At Sr1, Sr2, Sr3, Sr4, Sr5, Sr6, Ca1 and Ca2, a coarser mesh of k-points may change the gradient by up to a quarter, or by 0.04 × 10²¹ V/m² where it is small.", "Where the asymmetry is near 1, Vzz's sign and axis say little.", "The remaining notes are on the crystal's structure and ground state.", "The crystal's relaxation began in space group Fmmm with 9 atoms in the primitive cell, and didn't keep that symmetry."]}, "run_times": {"this_property": ["r²SCAN single point with electric field gradients, with its SCF unconverged, 4 runs (36 atoms, spin-polarised): from 20 min (32 k-points) to 1.8 h (70 k-points) on 16 vCPUs (AMD EPYC), summing to 4.2 h.", "r²SCAN single point with electric field gradients, 2 runs (36 atoms, spin-polarised): 68 min (32 k-points) and 83 min (70 k-points) on 32 vCPUs.", "Together these used 147 vCPU-hours."]}}